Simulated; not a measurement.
{"formula": "ZnTiF6", "space_group": "R-3", "property": "Seebeck coefficient against doping and temperature", "of": {"carriers": "electrons"}, "method": {"name": "Boltzmann equation at a constant relaxation time, on r²SCAN's bands with spin–orbit coupling", "program": "Our DFT code and BoltzTraP2 26.3.1", "known_error": "In our only tests with gaps over 1 eV in r²SCAN, on three oxides and TiCoSb, whose gaps reach 2.2 eV, it fell short of all 14 measured coefficients, typically by a third."}, "notes": ["BoltzTraP2 interpolated the bands from 224 k-points that symmetry leaves distinct, and misses further points near the edges by about 1 meV.", "Each mass is that of one parabolic band with as many electrons and the same conductivity or Seebeck coefficient.", "The values without an axis are for grains of all orientations side by side.", "While one sign of carrier conducts, the coefficient depends on how the relaxation time changes with energy, and not on its length. The second set of values has scattering in proportion to the density of states, which in doped crystals missed measurements by more, nearly always falling short, and sometimes had the wrong sign.", "Doping only moves the Fermi level in the static crystal's bands, which is crude at 10²¹ per cm³. Phonon drag and polarons are left out, and whether the crystal can be so doped or so heated isn't calculated.", "The remaining notes are on the crystal's structure and ground state.", "The gap of a halide in r²SCAN is typically 25 to 35% too narrow, by our tests."], "caution": "Some of these results are doubtful; see the notes after them.", "structure": {"cell": {"a": 5.147, "c": 13.513}, "sites": [["Zn", "3a", 0, 0, 0], ["Ti", "3b", 0, 0, 0.5], ["F", "18f", 0.0135, 0.4004, 0.2468]], "relaxed_in": "r²SCAN", "starting_structure": "a calculated one from the Materials Project"}, "values": {"net_doping_per_cm3": [1e+18, 1e+19, 1e+20, 1e+21], "seebeck_coefficient_microvolt_per_K": {"300 K": [-862, -663, -465, -266], "600 K": [-901, -703, -504, -305], "900 K": [-918, -720, -522, -322]}, "seebeck_coefficient_with_scattering_by_density_of_states_microvolt_per_K": {"300 K": [-832, -633, -435, -240], "600 K": [-889, -690, -492, -293], "900 K": [-912, -713, -515, -316]}, "seebeck_coefficient_by_axis_microvolt_per_K": {"a": {"300 K": [-861, -662, -464, -264], "600 K": [-896, -697, -498, -299], "900 K": [-912, -714, -515, -316]}, "c": {"300 K": [-870, -671, -473, -277], "600 K": [-932, -734, -536, -337], "900 K": [-946, -748, -550, -350]}}, "conductivity_over_relaxation_time_1e18_per_ohm_m_s": {"300 K": [0.0011, 0.011, 0.11, 1.0], "600 K": [0.00052, 0.0052, 0.052, 0.5], "900 K": [0.00033, 0.0033, 0.033, 0.32]}, "conductivity_over_relaxation_time_by_axis_1e18_per_ohm_m_s": {"a": {"300 K": [0.0014, 0.014, 0.14, 1.3], "600 K": [0.00066, 0.0066, 0.065, 0.63], "900 K": [0.0004, 0.004, 0.04, 0.39]}, "c": {"300 K": [0.00042, 0.0042, 0.042, 0.4], "600 K": [0.00025, 0.0025, 0.025, 0.24], "900 K": [0.00018, 0.0018, 0.018, 0.18]}}, "fermi_level_above_the_conduction_band_bottom_eV": {"300 K": [-0.22, -0.16, -0.1, -0.04], "600 K": [-0.48, -0.36, -0.25, -0.12], "900 K": [-0.76, -0.58, -0.4, -0.22]}, "conductivity_mass_in_electron_masses": {"300 K": [26, 26, 26, 28], "600 K": [54, 54, 54, 56], "900 K": [86, 86, 86, 88]}, "seebeck_mass_in_electron_masses": {"300 K": [17, 17, 17, 17], "600 K": [12, 12, 12, 11], "900 K": [8.9, 8.9, 8.9, 8.7]}, "highest_power_factor_over_relaxation_time_1e10_W_per_m_K2_s": {"300 K": 7.2, "600 K": 4.7, "900 K": 3.3}, "doping_at_that_power_factor_per_cm3": {"300 K": 1e+21, "600 K": 1e+21, "900 K": 1e+21}, "seebeck_coefficient_at_that_power_factor_microvolt_per_K": {"300 K": -266, "600 K": -305, "900 K": -322}, "gap_of_these_bands_eV": 4.62}, "ground_state": {"method": "r²SCAN", "program": "our DFT code", "energy_above_hull_meV_per_atom": 0, "magnetic_order": "none"}, "notes_on_the_results": {"notes": ["The electrons are so heavy that they may hop rather than move in bands, which the calculation assumes.", "The bands have a gap of 4.62 eV, against a gap of 4.63 eV without spin–orbit coupling.", "Within 0.3 eV of their bottom, the conduction bands have minima at the zone-boundary point k = (0, 0.5, 1) (3 valleys), at the zone-boundary point k = (0.5, 0, 0.5) (one valley, 0.07 eV higher) and at a point near k = (0.18, 0.18, 0.11) (one valley, 0.13 eV higher). Here k is in the reciprocal axes of the conventional cell. Valleys with a barrier of under 15 meV between them count as one.", "The highest power factor is sought among the dopings of 10¹⁷ to 10²¹ per cm³ that give the coefficient the carriers' own sign, and leave the Fermi level within 0.5 eV of the gap. At 300, 600 and 900 K it is still rising at one of those limits.", "The remaining notes are on the crystal's structure and ground state.", "An estimate puts this formula's other structure higher. It rests on a stored DFT result in ABINIT's r²SCAN, shifted by a fit to the scale of our DFT code's r²SCAN. Only the shift depends on a structure that a learned potential relaxed."]}, "run_times": {"this_property": ["Our DFT code, r²SCAN+SOC single point with band energies, 2 runs (8 atoms, 98 k-points): 8 s (bands at 200 k-points) and 11 s (bands at 60 k-points) on 16 vCPUs.", "BoltzTraP2, band interpolation and Boltzmann transport (8 atoms, 10 bands, 224 irreducible k-points): 8 s on 4 vCPUs (AMD EPYC).", "BoltzTraP2, band interpolation and search for valleys (8 atoms, 10 bands, 224 irreducible k-points): 2 s on 4 vCPUs (AMD EPYC).", "Together these used 5.7 vCPU-minutes."]}}